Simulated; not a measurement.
{"formula": "Na3Sn2ClF6", "space_group": "R-3c", "property": "relaxed structure and ground state", "method": {"name": "vdW-DF3-opt2", "program": "VASP 6.6.1", "in_general": "The crystal is relaxed with density functional theory in VASP, a plane-wave PAW code, using vdW-DF3-opt2, a nonlocal van der Waals functional, with spin. DFT starts from a learned potential's guess (PET-MAD or PET-OMat) where that lies near the starting structure, and from the starting structure too where the guess goes far. A few collinear magnetic orders are tried wherever a moment survives, and the relaxation keeps the starting symmetry unless such an order lowers it. All this is at 0 K, for perfectly ordered crystals, without zero-point energy, spin–orbit coupling or a Hubbard U. VASP gives the energies, forces and stresses, and our own optimiser moves the atoms and the cell, with the stress corrected for the finite cutoff."}, "values": {"volume_Å3_per_atom": 16.97, "density_g_per_cm3": 3.72, "formation_energy_eV_per_atom": -2.504, "band_gap_eV": 3.17, "least_direct_gap_eV": 3.4, "magnetic_order": "none"}, "structure": {"cell": {"a": 5.72, "c": 43.128}, "sites": [["Na", "6b", 0, 0, 0], ["Na", "12c", 0, 0, 0.1841], ["Sn", "12c", 0, 0, 0.1073], ["Cl", "6a", 0, 0, 0.25], ["F", "36f", 0.0399, 0.4151, 0.3064]], "relaxed_in": "vdW-DF3-opt2", "starting_structure": "a calculated one from the Materials Cloud three-dimensional crystals database, as copied in the data set Massive Atomic Diversity", "before_relaxation": {"space_group": "R-3c", "cell": {"a": 5.726, "c": 43.025}, "sites": [["Na", "6b", 0, 0, 0], ["Na", "12c", 0, 0, 0.1845], ["Sn", "12c", 0, 0, 0.1072], ["Cl", "6a", 0, 0, 0.25], ["F", "36f", 0.0418, 0.4178, 0.3062]]}}, "notes_on_the_results": {"notes": ["Relaxed Na₃Sn₂ClF₆: space group R-3c, 24 atoms in the primitive cell, 16.97 Å³ per atom, 3.72 g/cm³", "Neighbours: Na1 has 6 F at 2.26 Å [NaF₆ octahedron, angles 84 to 96°]. Na2 has 6 F (3 at 2.31 and 3 at 2.48 Å) and 1 Cl at 2.84 Å. Sn has 3 F at 2.10 Å [SnF₃ trigonal pyramid]. Cl has 2 Na at 2.84 Å (180° apart). F has 1 Sn at 2.10 Å and 3 Na (1 at 2.26, 1 at 2.31 and 1 at 2.48 Å). The shortest Na–Sn distance is 3.31 Å, Na–Na 3.39 Å and Sn–Sn 3.90 Å.", "Formation energy: −2.504 eV per atom, from bcc Na (space group Im-3m), white Sn (space group I4_1/amd; vdW-DF3-opt2 puts this form 13 meV per atom lower than grey Sn), Cl₂ molecules and F₂ molecules.", "Magnetism: no moments survive from a start with parallel spins.", "Band gap (vdW-DF3-opt2): 3.17 eV, indirect, from the zone-boundary point k = (0, 0.5, 1) to a point near k = (0.32, 0.34, 1). The least direct gap is 3.40 eV, at a point near k = (0.25, 0.37, 1). Here k is in the reciprocal axes of the conventional cell."]}, "run_times": {"this_calculation": ["The learned potential PET-MAD, first guess at the structure, which DFT may not use (24 atoms): 10 s on 4 vCPUs (Intel Xeon).", "VASP, vdW-DF3-opt2 single point, 2 runs (24 atoms): 58 s (16 k-points, spin-polarised, light settings) and 78 s (64 k-points) on 32 vCPUs.", "The learned potential PET-OMat, finite-difference Hessian to precondition DFT's relaxation (24 atoms): 10 s on 4 vCPUs (Intel Xeon).", "VASP, vdW-DF3-opt2 relaxation (24 atoms, 16 k-points, 3 steps): 2.2 min on 32 vCPUs (AMD EPYC).", "VASP, vdW-DF3-opt2 single point with band energies (24 atoms, 32 k-points, bands at 138 k-points): 9.3 min on 32 vCPUs (Intel Xeon).", "Together these used 7.4 vCPU-hours."]}}